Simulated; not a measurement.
{"formula": "Li2HfZrPt2Ga2", "space_group": "P-4m2", "property": "relaxed structure and formation energy", "method": {"name": "r²SCAN", "program": "dft", "known_error": "On alloys and other crystals with few anions or none in our tests, it missed measured formation enthalpies by 0.05 eV per atom and volumes by 1.5% on average. Its competing phases and elements may have used any of our builds. Put on one zero, their energies agreed within 0.13 meV per atom in nine of ten, but about one magnetic run in fifty ended in another state."}, "notes": ["A learned potential took the relaxation's first steps, and DFT finished it. No distortion of lower symmetry was looked for, except any that an order of spins or orbitals brings, so the crystal may be unstable against one.", "The values with spin–orbit coupling rest on a further run, with no atom moved. All the others leave it out.", "The hull is built from a list of measured and predicted phases of these elements, in the same method. Most of those were relaxed by a learned potential and then loosely by DFT, which in a few left the potential's cell as it was.", "In our tests the cohesive energies of 22 transition metals missed by 0.4 eV per atom on average, and a compound carries its elements' errors in proportion.", "A label such as Ga1 counts that element's sites, in the structure's order.", "Our list of phases has no other structure of this formula, so none was compared.", "In an intermetallic compound, boride, carbide or silicide of a transition metal, the gap in r²SCAN can be too wide as well as too narrow."], "structure": {"cell": {"a": 4.448, "c": 6.293}, "sites": [["Li", "2g", 0, 0.5, 0.2489], ["Hf", "1a", 0, 0, 0], ["Zr", "1c", 0.5, 0.5, 0.5], ["Pt", "2g", 0, 0.5, 0.7529], ["Ga", "1b", 0.5, 0.5, 0], ["Ga", "1d", 0, 0, 0.5]], "relaxed_in": "r²SCAN", "before_relaxation": {"source": "a calculated one from the Open Quantum Materials Database", "space_group": "P-4m2", "cell": {"a": 4.473, "c": 6.327}, "sites": [["Li", "2g", 0, 0.5, 0.2499], ["Hf", "1a", 0, 0, 0], ["Zr", "1c", 0.5, 0.5, 0.5], ["Pt", "2g", 0, 0.5, 0.7528], ["Ga", "1b", 0.5, 0.5, 0], ["Ga", "1d", 0, 0, 0.5]]}}, "values": {"formation_energy_eV_per_atom": -0.908, "energy_above_hull_meV_per_atom": 0, "cohesive_energy_eV_per_atom": 4.94, "band_gap_eV": 1.54, "gap_is_direct": false, "least_direct_gap_eV": 1.8, "density_g_per_cm3": 10.85, "volume_Å3_per_atom": 15.56, "magnetic_order": "none", "formation_energy_with_spin_orbit_eV_per_atom": -0.908, "band_gap_with_spin_orbit_eV": 1.5, "least_direct_gap_with_spin_orbit_eV": 1.71, "dimensions_of_bonding": 3, "is_polar": false, "nearest_neighbours_Å": {"Hf–Pt": 2.71, "Pt–Ga": 2.71, "Li–Ga": 2.72, "Li–Hf": 2.72, "Li–Zr": 2.73}, "neighbours": {"Li": "2 Hf at 2.72 Å, 4 Ga (2 at 2.72 and 2 at 2.73 Å), 2 Zr at 2.73 Å and 6 Pt (1 at 3.12, 4 at 3.15 and 1 at 3.17 Å)", "Hf": "4 Pt at 2.71 Å, 4 Li at 2.72 Å and 6 Ga at 3.15 Å", "Zr": "4 Li at 2.73 Å, 4 Pt at 2.73 Å and 6 Ga at 3.15 Å", "Pt": "2 Hf at 2.71 Å, 4 Ga (2 at 2.71 and 2 at 2.73 Å), 2 Zr at 2.73 Å and 6 Li (1 at 3.12, 4 at 3.15 and 1 at 3.17 Å)", "Ga1": "4 Pt at 2.71 Å, 4 Li at 2.72 Å, 4 Hf at 3.15 Å and 2 Zr at 3.15 Å", "Ga2": "4 Li at 2.73 Å, 4 Pt at 2.73 Å, 4 Zr at 3.15 Å and 2 Hf at 3.15 Å"}, "lowest_mixture_of_other_formulas": [{"formula": "LiHfPtGa", "space_group": "F-43m", "share_of_atoms": 0.5, "formation_energy_eV_per_atom": -0.891, "structure_is_from": "Alexandria"}, {"formula": "LiZrPtGa", "space_group": "F-43m", "share_of_atoms": 0.5, "formation_energy_eV_per_atom": -0.923, "structure_is_from": "Alexandria"}], "energy_above_that_mixture_meV_per_atom": 0}, "notes_on_the_results": {"notes": ["The formation energy is relative to bcc Li, hcp Hf, ω-Zr (lower in r²SCAN than its usual form), fcc Pt and α-Ga.", "No moments survive from a start with parallel spins.", "The band gap is indirect, from a point near k = (0.16, 0.16, 0.32) to M. The least direct gap lies at Γ. Here k is in the reciprocal axes of the conventional cell."]}, "run_times": {"relaxation_and_ground_state": ["The learned potential PET-MAD, first guess at the structure, which DFT may not use (8 atoms): 19 s on 4 vCPUs (AMD EPYC).", "r²SCAN single point, 3 runs (8 atoms): from 9 s (64 k-points) to 14 s (294 k-points) on 4 vCPUs (Intel Xeon), summing to 37 s.", "r²SCAN relaxation (8 atoms, 72 k-points, 5 steps): 17 s on 4 vCPUs (Intel Xeon).", "r²SCAN single point with band energies, 4 runs (8 atoms, 72 k-points): from 8 s (bands at 4 k-points) to 21 s (bands at 67 k-points) on 4 vCPUs (Intel Xeon), summing to 54 s.", "r²SCAN+SOC single point with band energies (8 atoms, 64 k-points, bands at 11 k-points): 42 s on 4 vCPUs (Intel Xeon).", "Together these used 11 vCPU-minutes."]}}